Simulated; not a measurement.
{"fragment": "CH2C(O)CHCC", "formula": "C5H3O", "face": "ScSi(010)", "about": "Part of a network of reactions for the thermal atomic layer deposition of ScSi on itself. The slab was cut from the crystal at rev-vdW-DF2's lattice (a = 3.975, b = 9.870, c = 3.658 Å), and is 7.6 Å thick, with its lowest 50% of atoms held and Sc and Si outermost. In rev-vdW-DF2 it had the lowest surface energy of 26 endings of 9 low-index faces that aren't polar, each in its smallest cell, at chemical potentials midway between those of the film's equilibria with its two neighbouring solids. In rev-vdW-DF2's tests of this slab with Cl, CO and an adatom, a finer k-mesh than the energies' moved an energy of adsorption by up to 0.01 eV (0.6%), a wider cell (where the site was the same) by 0.007 eV (0.3%), and more held layers by 0.02 eV (1.1%), where the percentages are of those energies' mean size. Its low work function can bring the program's warning of density in the vacuum, but 7.5 Å more vacuum moved the energies of HN(CH₃)₂, CH₃ and Br by at most 0.001 eV (0.1% of their binding).", "method": "Plane-wave PAW DFT. rev-vdW-DF2 made the structures and vibrations, from starts that learned potentials proposed, and r²SCAN+rVV10, optB88-vdW and RPBE are single points on those structures. optB88-vdW is close kin to rev-vdW-DF2, so their agreement shows little, and RPBE has no dispersion, so it binds large fragments too weakly. A star marks what is adsorbed. Each fragment is alone in its cell on a clean face, where a film that grows is crowded and rough. Energies are electronic, with no zero-point energy unless they say so. The slab is Sc32Si32, with its lowest 32 atoms held, in a cell of 1.16 nm² by 25 Å, with a dipole correction. Its k-mesh is 2×2 shifted for structures and 3×3 for energies, which are extrapolated from a Gaussian smearing of 0.2 eV. Each energy had a search for lower electronic states. rev-vdW-DF2's also tested for a magnet, and the other methods have spin only where it found one. Free molecules and solids were relaxed in rev-vdW-DF2 too, in cells and meshes of their own, and each method has one cutoff for them and the slab. Atoms count as bonded within 1.22 times the sum of their covalent radii plus 0.1 Å, and hollows of different stacking aren't told apart. Wavenumbers are with the slab held still, so by the reduced mass the stretch of a bond to one of its atoms is too low, by up to about half where that atom is much the lighter.", "search": "The learned potential PET-MAD relaxed 112 starts, which were made by docking it at random sites. It then tried 96 changes to the lowest. Another learned potential relaxed 144 more starts. DFT relaxed 5 of the proposed structures.", "known_errors": ["Against 9 binding energies of H, O and small molecules on Ru, Rh and Ir, derived from measurements, the mean absolute error was 0.33 eV (29% of the mean size) in rev-vdW-DF2, 0.49 (43%) in r²SCAN+rVV10, 0.33 (29%) in optB88-vdW and 0.29 (25%) in RPBE. In rev-vdW-DF2, all of them were too strong. RPBE's error is mostly that of NH₃ and two alkanes, which it binds too weakly or not at all. In rev-vdW-DF2, 7 differences between them of over 0.2 eV (0.61 on average) were 25% off, and 100% had the right sign. So rev-vdW-DF2 missed our pass mark (0.2 eV and 25%, with differences under 50% off and 85% right in sign). Trends between faces are barely tested. No measured case had a halogen, a precursor or a large ligand, or was on Mo or a compound.", "A random 75 early fragments were searched again, about three times as hard and from another seed. In rev-vdW-DF2 that found a state over 0.1 eV lower (3% of a mean formation energy) in 6 of them, by at most 0.8 eV. The larger ones among them had had about 50 to 65 starts on PET-MAD, where later ones have 112."], "first_starts_that_became_something_else_on_PET-MAD": {"CH2CCHCC* + O*": 1, "cyclo[C(O)CH2CCCH]*": 1}, "formation_energy_eV": {"reaction": "5 CH4(g) + H2O(g) → CH2C(O)CHCC* + 9.5 H2(g)", "rev-vdW-DF2": 5.04, "r²SCAN+rVV10": 5.79, "optB88-vdW": 4.77, "RPBE": 6.85, "range": "2.08 eV, 37% of their mean size (1.02 eV without RPBE)", "signs": "agree"}, "in_rev-vdW-DF2": {"bonded": "C to 2 Sc and 1 Si; C to 2 Sc; C to 1 Sc (×2); O to 2 Sc", "bonds_to_the_slab_Å": {"C1–Si(s)": [1.95], "C1–Sc(s)": [2.23, 2.39], "C2–Sc(s)": [2.3, 2.44], "C3–Sc(s)": [2.47], "C6–Sc(s)": [2.55], "O9–Sc(s)": [2.23, 2.33]}, "own_bonds_Å": {"C1–C2": 1.42, "C2–C3": 1.43, "C3–H4": 1.11, "C3–C5": 1.44, "C5–C6": 1.42, "C6–H7": 1.1, "C6–H8": 1.1, "C5–O9": 1.35}, "bader_charge_e": -2.99, "bader_charges_e": {"C1": -1.31, "C2": -0.48, "C3": -0.22, "H4": -0.01, "C5": 0.58, "C6": -0.32, "H7": -0.0, "H8": -0.01, "O9": -1.23}, "work_function_eV": {"clean": 2.93, "with_it": 3.61}, "d_band_centre_of_the_bonded_atoms_when_clean_eV": 1.38, "largest_move_of_a_slab_atom_Å": 0.34, "wavenumbers_cm-1": "124 148 215 238 273 290 341 402 441 461 561 589 635 650 691 748 898 960 1035 1166 1256 1274 1353 1445 2897 2975 3056", "poses_and_their_eV_above_it_on_the_structures_mesh": [["C to 2 Sc and 1 Si; C to 2 Sc; C to 1 Sc (×2); O to 2 Sc", 0.0], ["C to 2 Sc; C to 1 Sc (×4); O to 1 Sc", 0.03], ["C to 2 Sc; C to 1 Sc (×3); O to 1 Sc", 0.04], ["C to 2 Sc; C to 1 Sc (×4); O to 1 Sc", 0.14], ["C to 2 Sc and 1 Si; C to 2 Sc; C to 1 Sc (×2); O to 2 Sc", 0.28]], "structure_Å": "C1 0.00 0.00 1.09; C2 1.29 0.44 1.47; C3 1.54 1.67 2.16; H4 0.76 2.18 2.75; C5 2.86 2.26 2.16; C6 3.08 3.64 2.43; H7 2.29 4.15 2.99; H8 4.10 3.93 2.71; O9 3.88 1.50 1.72; Si(s) 0.48 -0.43 -0.75; Sc(s) 0.23 2.17 0.13; Sc(s) -2.00 -0.34 0.18; Sc(s) 3.15 -0.16 0.26; Sc(s) 2.70 4.87 0.23; Sc(s) 5.36 2.25 0.22"}, "run_times": ["a search for a fragment's poses with the learned potential PET-MAD (73 atoms): 562 s on 16 vCPUs (AMD EPYC).", "relaxations with a learned potential, and not DFT (73 atoms): 26 s on one shared H100.", "rev-vdW-DF2 relaxation of a slab, 6 runs (64 to 73 atoms): 66 to 486 s each on 16 vCPUs (AMD EPYC, Intel Xeon).", "rev-vdW-DF2 single point on a slab, with a search for lower electronic states, 4 runs (64 to 73 atoms): 26 to 270 s each on 16 vCPUs (AMD EPYC, Intel Xeon).", "r²SCAN+rVV10 single point on a slab, with a search for lower electronic states, 2 runs (64 to 73 atoms): 96 to 99 s each on 16 vCPUs (AMD EPYC).", "optB88-vdW single point on a slab, with a search for lower electronic states, 2 runs (64 to 73 atoms): 34 to 76 s each on 16 vCPUs (AMD EPYC).", "RPBE single point on a slab, with a search for lower electronic states, 2 runs (64 to 73 atoms): 48 to 52 s each on 16 vCPUs (Intel Xeon).", "rev-vdW-DF2 force constants of an adsorbate by finite differences in the DFT code, 2 runs (73 atoms): 375 to 999 s each on 16 vCPUs (AMD EPYC, Intel Xeon)."]}